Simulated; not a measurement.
{"formula": "C16H6O8Pb2", "space_group": "C2/m", "property": "effective masses", "method": {"name": "r²SCAN+rVV10 without spin–orbit coupling or phonons, as the bare bands' conductivity masses, averaged over each edge's carriers at 300 K", "program": "The DFT code and BoltzTraP2 26.3.1", "known_error": "In our tests against HSE06 with spin–orbit coupling, r²SCAN's mean masses were 8% off for the electrons of 12 semiconductors and 13% off for the holes of nine, which were mostly too light."}, "notes": ["A carrier's mass is the harmonic mean over directions.", "The distance to the next band is the least at one k-point, among the states within 0.1 eV of the edge.", "Spin–orbit coupling on its heavy atoms can change the masses markedly.", "Values are capped at 50 mₑ. A heavier mass is only rough, and the interpolation's noise can make it far too light.", "Coordinates of k are in the reciprocal axes of the conventional cell.", "The remaining notes are on the crystal's structure and ground state.", "The gap in r²SCAN+rVV10 is typically 20 to 30% too narrow, by our tests."], "values": {"electron_mass_mₑ": 0.98, "electron_masses_by_direction_mₑ": {"at 2° from the normal to the ab plane": 0.45, "at 2° from a": 1.2, "along b": "over 50"}, "electron_mass_within_layers_mₑ": 0.65, "electron_density_of_states_mass_mₑ": 2.2, "effective_density_of_conduction_states_at_300_K_per_cm3": 8e+19, "conduction_bottom_at": "zone-boundary point k = (0.5, 0.5, −0.5)", "distance_to_the_next_conduction_band_eV": 0.28, "hole_mass_mₑ": 1.4, "hole_masses_by_direction_mₑ": {"at 2° from the normal to the ab plane": 0.54, "at 2° from a": 4.7, "along b": "over 50"}, "hole_mass_within_layers_mₑ": 0.96, "hole_density_of_states_mass_mₑ": 3.7, "effective_density_of_valence_states_at_300_K_per_cm3": 1.8e+20, "valence_top_at": "zone-boundary point k = (0.5, 0.5, −0.5)", "distance_to_the_next_valence_band_eV": 0.48}, "structure": {"cell": {"a": 9.13, "b": 18.686, "c": 4.608, "beta": 117.89}, "sites": [["Pb", "4g", 0, 0.2254, 0], ["H", "4i", 0.113, 0, 0.396], ["H", "8j", 0.0911, 0.3847, 0.7246], ["C", "4i", 0.1986, 0, 0.6556], ["C", "4i", 0.4344, 0, 0.3263], ["C", "8j", 0.1305, 0.4361, 0.8449], ["C", "8j", 0.1889, 0.1323, 0.6407], ["C", "8j", 0.2466, 0.4358, 0.1757], ["O", "8j", 0.1202, 0.1274, 0.3308], ["O", "8j", 0.2047, 0.1908, 0.7917]], "relaxed_in": "r²SCAN+rVV10", "starting_structure": "a measured one from the Crystallography Open Database"}, "ground_state": {"method": "r²SCAN+rVV10", "program": "dft", "energy_above_hull_meV_per_atom": 172, "magnetic_order": "none"}, "notes_on_the_results": {"notes": ["Electrons, whose edge lies at the zone-boundary point k = (0.5, 0.5, −0.5): 0.45 mₑ at 2° from the normal to the ab plane, 1.19 at 2° from a and over 170 along b, with a harmonic mean of 0.98. Within the layers the mass runs from 0.45 mₑ at 2° from the normal to the ab plane to 1.19 at 2° from a, with a harmonic mean of 0.65. Their density-of-states mass, with all bands and valleys, is 2.17 mₑ. At the edge's own wavevector, the next band lies 0.50 eV higher. Among the states within 0.1 eV of the edge, that vertical distance falls to about 0.28 eV.", "Holes, whose edge lies at the zone-boundary point k = (0.5, 0.5, −0.5): 0.54 mₑ at 2° from the normal to the ab plane, 4.71 at 2° from a and 590 along b, with a harmonic mean of 1.44. Within the layers the mass runs from 0.54 mₑ at 2° from the normal to the ab plane to 4.71 at 2° from a, with a harmonic mean of 0.96. Their density-of-states mass, with all bands and valleys, is 3.68 mₑ. At the edge's own wavevector, the next band lies 0.58 eV lower. Among the states within 0.1 eV of the edge, that vertical distance falls to about 0.48 eV."]}, "run_times": {"this_property": ["r²SCAN+rVV10 single point with band energies, 6 runs (32 atoms, 36 k-points): from 7 s (bands at 1 k-point) to 35 s (bands at 320 k-points) on 16 vCPUs (AMD EPYC), summing to 2.1 min.", "BoltzTraP2, band interpolation and Boltzmann transport (32 atoms, 3 bands, 567 irreducible k-points): 4 s on 4 vCPUs (Intel Xeon).", "Together these used 33 vCPU-minutes."]}}